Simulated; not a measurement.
{"formula": "YbIrSb", "space_group": "Pnma", "property": "Mössbauer parameters", "of": {"nucleus": "121Sb"}, "method": {"name": "r²SCAN", "program": "dft", "known_error": "In our tests its isomer shifts missed 16 measured ones by 0.5 mm/s on average, and its quadrupole couplings missed 83 measured ones of various elements, three of them Sb's, by 10% in the median."}, "notes": ["The parameters are for atoms at rest. Velocities are for the γ ray of 37.13 keV. The coupling is eQVzz, for the ground level's tabulated quadrupole moment Q of −543 mb (Stone, IAEA, INDC(NDS)-0833, 2021).", "The hyperfine field rests on the calculated magnetic order, leaves out its orbital and dipolar parts, and isn't given as a value. At Sb in Pd₂MnSb it was 15% too large (Phys. Rev. C 13, OSTI 7362589).", "The isomer shift is against InSb, from the density at the nucleus by a straight line that is fitted to the measured shifts of 16 sites. In our tests that line put InSb itself at +0.47 mm/s, and not at zero. How well it ranks similar crystals hasn't been tested.", "Spin–orbit coupling is left out, which can move the gradients at and beside Yb, Ir and Sb. In our tests it moved some heavy elements' by next to nothing, and Bi's in Bi₂Se₃ by over half.", "The gradients are those of the magnetic state, whose order, uneven filling of the orbitals or slight distortion can give a site a gradient or an asymmetry that the structure's symmetry forbids.", "The remaining notes are on the crystal's structure and ground state.", "r²SCAN binds trivalent Yb too weakly, by about 0.6 eV for each Yb atom beyond its usual error, and divalent YbCl₂ by 0.4, in our tests against measurement. It also puts Yb's filled 4f levels too high, which narrows the gap of a compound of divalent Yb or closes it."], "caution": "The crystal's structure or ground state is in some doubt; see the notes after the results.", "values": {"sites": {"Sb": {"isomer_shift_mm_per_s": 2.36, "quadrupole_coupling_mm_per_s": -4.39, "Vzz_1e21_V_per_m2": 10.0, "asymmetry": 0.06, "Vzz_axis": "along a (towards a neighbouring Ir)", "contact_hyperfine_field_T": null}}}, "structure": {"cell": {"a": 7.158, "b": 4.539, "c": 7.771}, "sites": [["Yb", "4c", 0.0129, 0.25, 0.1956], ["Ir", "4c", 0.2965, 0.25, 0.9106], ["Sb", "4c", 0.1813, 0.25, 0.5866]], "relaxed_in": "r²SCAN", "starting_structure": "a calculated one from the Materials Project"}, "ground_state": {"method": "r²SCAN", "program": "dft", "energy_above_hull_meV_per_atom": 0, "magnetic_order": "ferromagnetic", "kind_of_order_is_decided_in_this_method": false}, "notes_on_the_results": {"notes": ["At Sb the calculation gives a contact hyperfine field of −0.3 T, counted as positive along the crystal's net spin moment.", "By Löwdin's projections, Sb's valence shell holds 1.35 s and 3.37 p electrons, of which the p orbital along the axis of Vzz holds 1.10 electrons, and the two across it 1.14 each on average. These counts move charge from anions to cations, so they compare only between sites with like neighbours, and to about 0.03 electron. In our tests an imbalance of under 0.2 electron followed the gradient poorly. In a few test crystals an s electron was worth about −19 mm/s of shift, and a p electron +1.", "The remaining notes are on the crystal's structure and ground state.", "The magnetic order is undecided, since the lowest states are too close to rank with confidence. DFT often gives a metal weak moments that the real one lacks, so this one's may not be real.", "Spin–orbit coupling takes the ground state's density of states at the Fermi level from 1.48 to 2.21 per eV per atom. So large a change may come from a sharp peak, and is then unreliable.", "Spin–orbit coupling takes the ground state's largest spin moment from 0.28 to 0.19 μB."]}, "run_times": {"this_property": ["r²SCAN single point with electric field gradients, 2 runs (12 atoms, spin-polarised): 2.0 min (360 k-points) and 3.2 min (720 k-points) on 16 vCPUs (AMD EPYC).", "r²SCAN single point (12 atoms, 360 k-points, spin-polarised): 2.5 min on 16 vCPUs (AMD EPYC).", "Together these used 2.1 vCPU-hours."]}}